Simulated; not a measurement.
{"property": "adsorption energy", "adsorbate": "HfBr4", "adsorbate_name": "hafnium tetrabromide", "adsorbate_formula": "Br4Hf", "surface": "bare Mo(110)", "series": ["Adsorption of compounds of Hf on bare Mo(110), changing the ligands", "Adsorption of the compounds MBr4 on bare Mo(110), changing the central atom M", "Adsorption of HfBr4 on the close-packed faces of bare metals, changing the metal", "Adsorption of HfBr4 on the metals, nitrides and oxides that meet in selective deposition, changing the surface"], "definition": "The energy of the slab with one adsorbate, less those of the relaxed clean slab and the free adsorbate, so that a negative one means binding. It has no zero-point, thermal or spin–orbit term.", "method": "Plane-wave PAW DFT, with a dipole correction and Gaussian smearing of 0.2 eV, extrapolated to none. r²SCAN+rVV10 relaxed the slabs at a cutoff of 570 eV with a Γ-centred 3×3 mesh. rev-vdW-DF2 and vdW-DF2 each relaxed the lowest structure and its references again, with no search of its own (so a looser form may be lower in it) and with the slab scaled to its own lattice, at 510 eV (570 for vdW-DF2). The free adsorbate is in a box, at Γ with 0.01 eV of smearing. The DFT code's cutoffs are the middle of a smooth edge, and its single points have its search for lower electronic states. The slab's runs have no spin.", "slab": "The slab was cut from the bulk crystal, with 4 atomic layers. The lowest 2 are held at the bulk's places. Its cell has 64 Mo, and one adsorbate on one side, which is 0.89 per nm².", "search": "The learned potential PET-MAD with D3 and another learned potential proposed poses from 208 starts and 48 further moves. DFT took a few steps in 10 trials, and went on to relax 4. The search was for the whole molecule, and didn't look for its reactions, whose products may lie much lower. Starts were put in contact, so a barrier may lie between the gas and a structure here.", "known_errors": "Against 16 measured energies of NH₃ and small organic molecules on Cu, Ag, Au and Pt, r²SCAN+rVV10 failed our check. It missed them by 0.22 eV on average (31% of their mean), always binding too strongly, and changes between like cases by 0.22 eV (42%). The other methods' errors in the energies were 11% in rev-vdW-DF2, 34% in vdW-DF2 and 55% in RPBE (4 cases). None of those adsorbates had Br or Hf. Against the RPA on its own structures, on Cu, Ru, Mo and TiN, r²SCAN+rVV10 bound molecules more strongly by 0.42 eV on average (44%, in 38 cases), and atoms and radicals by 0.45 eV (12%, in 17). rev-vdW-DF2 did so by 21% and 13%. In 70 random cases, two searches that were at least as thorough as this one differed by over 0.05 eV in five (by up to 1.2 eV, or about 50%), and in a sixth only one of them found a minimum with the molecule whole. So a lower structure is missed in a few per cent or more. In 25 cases, 1.3 to 2 times the area moved the energy by 0.02 eV on average (1%), and 0.19 at most. On ten metallic faces two more held layers moved CO's and O's energies by 0.06 eV on average (2%), and by 0.13 at most.", "doubts": ["Some of these results are doubtful; see the notes after them."], "adsorption_energy_eV": {"r²SCAN+rVV10": -4.05, "rev-vdW-DF2": null, "vdW-DF2": -2.05}, "why_null": {"rev-vdW-DF2": "It didn't keep this form in that functional. It is split into Br2Hf (bonded to the surface's Mo) and 2 × Br (bonded to the surface's Mo). Within the adsorbate 2 Br–Hf bonds opened."}, "agreement": "The 2 functionals agree on the sign. They span 2.00 eV, or 49% of r²SCAN+rVV10's value.", "in_r²SCAN+rVV10": {"geometry": {"about": "A bond here is a distance within 0.4 Å of the sum of two covalent radii, or 0.3 Å with H.", "binding": "Its Hf is bonded to 4 Mo of the surface; 2 of its Br are each bonded to 3 Mo of the surface; 2 of its Br are each bonded to 1 Mo of the surface.", "bonds_to_the_surface": {"adsorbate Hf (which had bonds to 4 Br) to surface Mo": {"ang": [2.74, 2.74, 3.02, 3.08], "bond_index_ICOBI": [0.7, 0.7, 0.35, 0.35]}, "adsorbate Br (which had bonds to 1 Hf) to surface Mo": {"ang": [2.69, 2.69, 2.73, 2.76, 2.78, 2.78, 2.92, 2.92], "bond_index_ICOBI": [0.27, 0.27, 0.28, 0.28, 0.25, 0.25, 0.16, 0.16]}}, "height_of_its_lowest_Hf_over_the_outermost_Mo_ang": 2.2, "its_most_changed_bonds_free_and_adsorbed_ang": {"Br–Hf": [[2.446, 2.972], [2.446, 2.971], [2.446, 2.639], [2.446, 2.602]]}, "largest_move_in_the_slab_but_for_H_ang": {"Mo": 0.18}, "shortest_distance_to_its_periodic_images_ang": 6.7}, "parts_of_the_energy_eV": {"straining_the_slab": 0.28, "straining_the_adsorbate": 4.23, "joining_the_two_in_those_shapes": -8.56}, "rVV10's_term_within_the_whole_eV": -0.96, "bader_charges_e": {"net_on_the_adsorbate's_atoms": -0.96, "at_its_closest_bonds_before_and_after": {"adsorbate Hf (which had bonds to 4 Br)": [2.22, 1.51], "adsorbate Br (which had bonds to 1 Hf)": [-0.56, -0.6], "surface Mo": [-0.07, -0.03]}}, "dipole_of_the_free_adsorbate_debye": 0.0, "work_function_clean_and_covered_eV": [4.74, 4.14], "d_band_centre_of_the_clean_site_from_the_fermi_level_eV": {"Mo": -0.22}, "vibrations": {"about": "Harmonic and unscaled. The slab is fixed but for atoms bonded to the adsorbate (unless 6.5 or more times as heavy as their partner), so some modes are partly the slab's. The zero-point change is with all of it fixed. The adsorbed list has only modes with over 12% of their kinetic energy on the adsorbate, so it may lack the Hf–Mo stretching against the surface, in which mostly the slab's lighter atom moves. Modes against the surface are rough, and those under 100 cm⁻¹ aren't listed.", "free_per_cm": [277, 275, 275, 234], "adsorbed_per_cm": [231, 218, 216, 211, 196, 171, 162, 145, 141, 129, 126, 123, 112], "change_of_zero_point_energy_on_adsorption_eV": 0.0}, "other_relaxed_structures": [{"binding": "Its Hf is bonded to 4 Mo of the surface; 2 of its Br are each bonded to 3 Mo of the surface; 2 of its Br are each bonded to 2 Mo of the surface.", "closest_bonds": ["adsorbate Hf (which had bonds to 4 Br) to surface Mo, 2.64 Å", "adsorbate Hf (which had bonds to 4 Br) to surface Mo, 2.64 Å"], "energy_from_the_same_zero_eV": -3.85}, {"binding": "Its Hf is bonded to 1 Mo of the surface; 2 of its Br are each bonded to 1 Mo of the surface; 2 of its Br are each bonded to 2 Mo of the surface.", "closest_bonds": ["adsorbate Hf (which had bonds to 4 Br) to surface Mo, 2.51 Å", "adsorbate Br (which had bonds to 1 Hf) to surface Mo, 2.74 Å"], "energy_from_the_same_zero_eV": -3.82}], "structure": {"about": "In Å, from the slab's nearest atom, with z along the outward normal.", "cell_ang": [[10.891, 0.0, 0.0], [-3.63, 10.268, 0.0], [0.0, 0.0, 28.0]], "adsorbate": ["Hf 0.79 1.39 2.22", "Br -1.32 2.88 2.73", "Br -1.27 -0.75 2.25", "Br 2.11 4.05 2.25", "Br 2.84 -0.06 2.93"], "nearest_atoms_of_the_slab": ["Mo 0.00 0.00 0.00", "Mo 1.84 2.60 0.00", "Mo -0.91 2.59 0.04", "Mo 2.67 0.06 0.17", "Mo 0.87 5.20 0.04", "Mo -2.77 0.05 0.04", "Mo -1.79 -2.54 0.00", "Mo 3.64 5.13 0.00", "Mo -3.64 2.61 0.01", "Mo -1.83 5.16 0.01", "Mo 0.97 -2.59 0.00", "Mo 4.60 2.55 0.00"]}}, "as_the_other_functionals_relaxed_it": {"vdW-DF2": {"lattice_longer_by_percent": 2.7, "binding": "Its Hf is bonded to 4 Mo of the surface; 3 of its Br are each bonded to 1 Mo of the surface; 1 of its Br is bonded to 2 Mo of the surface.", "bond_from_its_Hf_to_Mo_ang": 2.83}}, "orbital_levels_from_the_vacuum_eV": {"about": "An empty level within 1.2 eV of the vacuum is left out.", "r²SCAN+rVV10": {"free_adsorbate": {"highest_filled": -7.93, "lowest_empty": -2.91}}}, "notes_on_the_results": {"doubts": ["It counts as whole, but has 2 Br–Hf bonds stretched by over 18%, and so has gone part of the way to a reaction."]}, "runs_below": "They are those on the slab with its adsorbate, and any that ran out of memory. The references' had like inputs, and are left out with their warnings. The first steps were stopped after six on purpose, which the DFT code can call a failure.", "run_times": ["relaxations with a learned potential, and not DFT (69 atoms): 29 s on one shared H100.", "search for poses with the learned potential PET-MAD-S 1.6.0 and D3 (69 atoms): 486 s on 16 vCPUs (AMD EPYC).", "r²SCAN+rVV10 first steps from several poses in the DFT code, 3 runs (69 atoms): 986 to 1,769 s each on 8 vCPUs (AMD EPYC).", "r²SCAN+rVV10 relaxation (69 atoms): 540 s on 8 vCPUs (AMD EPYC).", "r²SCAN+rVV10 forces at displaced structures, for vibrations, in the DFT code (69 atoms): 12,898 s on 8 vCPUs (AMD EPYC).", "run in the DFT code that needed more memory, 2 runs: 310 to 653 s each on 8 vCPUs (AMD EPYC).", "r²SCAN+rVV10 single point (69 atoms): 515 s on 16 vCPUs (AMD EPYC).", "r²SCAN+rVV10 single point, 2 runs (69 atoms): 446 to 490 s each on 8 vCPUs (AMD EPYC).", "rev-vdW-DF2 relaxation (69 atoms): 313 s on 8 vCPUs (AMD EPYC).", "rev-vdW-DF2 single point (69 atoms): 116 s on 8 vCPUs (AMD EPYC).", "vdW-DF2 relaxation (69 atoms): 922 s on 8 vCPUs (AMD EPYC).", "vdW-DF2 single point (69 atoms): 89 s on 16 vCPUs (AMD EPYC)."]}